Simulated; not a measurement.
{"material": "amorphous SiO₂/largely crystalline HfO₂ with an oxide layer of 50% Hg and 50% Zr", "family": "dipole layers between amorphous silica and largely crystalline hafnia", "design": {"dopant": "Zr", "codopant": "Hg", "share": 50}, "added_cations_1e14_per_cm2": {"Hg": 3.63, "Zr": 3.63}, "method": "Learned potentials made this structure. NEP89 quenched the two films, and PET-MAD relaxed them, and then, with every mass set to 25 u, melted the middle of the stack at 5000 K, held it at 3200 K for 4.5 ps, cooled it to 1400 K in 9 ps and then to 100 K, and relaxed it. r²SCAN at 500 eV (PAW, Γ point, dipole correction) then relaxed it for up to 12 steps, towards 0.12 eV/Å. Atoms tagged 0 stayed where the potentials put them, and those tagged 2 moved as one body. The undoped stacks' and crystalline oxides' values were calculated beforehand in the DFT code, with the same PAW files. A threshold shift is the vacuum step of a blank, which is the same stack with a layer of HfO₂, less this stack's.", "check_against_measurements": "This method missed its check: for six elements, differences between mean shifts were 0.32 V off, where 0.25 was allowed and predicting no change gives 0.44. That supports a large change's direction, and not its size. The other quantities are unchecked. No measured shift was compared for Hg. No measured shift was compared for Zr.", "limits": "There is no silicon channel, gate metal or fixed charge, and the layer was put at the interface by hand. The potentials have no explicit long-range electrostatics. PET-MAD's energies favour large dipoles more than r²SCAN's do, so it probably exaggerates differences between layers. The slab's free faces can set its gap. The melt's height is fixed by an assumed volume for each oxide, which the added thickness mostly repeats.", "note": "This is one small glass. Its step scatters from glass to glass by 0.6 to 1.2 V, depending on the layer, so only the mean of many is a prediction. A state's shares are as the DFT code divides it among the atoms, and another division would give other shares.", "zero_of_the_shifts": "The blank only adds HfO₂ to HfO₂, which should shift nothing, yet its vacuum step lies 0.26 ± 0.05 V from that of the stack with no layer, for an unknown cause. So the zero of these shifts is unsure by about that much, and those from the blank were mostly more negative than the measured ones.", "left_out_of_the_mean_because": "the gap was under 0.2 eV", "r2SCAN": {"vacuum_step_hafnia_less_silica_eV": -0.695, "slab_gap_eV": 0.053, "highest_filled_state_shares": {"Si": 0.01, "O": 0.82, "Hf": 0.02, "Hg": 0.15, "Zr": 0.01}, "lowest_empty_state_shares": {"Si": 0.02, "O": 0.66, "Hf": 0.0, "Hg": 0.32, "Zr": 0.0}, "threshold_shift_V": -0.785, "largest_force_left_eV_per_angstrom": 0.157, "dopants": {"Hg": {"effective_coordination_number": 2.44, "oxygen_bond_angstrom": 2.17, "share_of_its_oxygens_on_Si": 0.67, "share_of_its_oxygens_on_Hf": 0.22}, "Zr": {"effective_coordination_number": 5.28, "oxygen_bond_angstrom": 2.076, "share_of_its_oxygens_on_Si": 0.33, "share_of_its_oxygens_on_Hf": 0.44}}, "Si_O_Si_bridges": 43, "oxygens_on_one_Si": 10, "O_O_bonds": 0}, "structure_from_the_learned_potentials": {"cell_angstrom": [10.5, 10.5, 29.0], "elements": "Si O Si O O O O O O Si O O Si O O O Si O O O Si O O O Si O O O O O Si O Si Si Si Si Si Si O O O O O Si Si O O O Si O O Si O Si Si O O Si O Si O O O O Si O O O O O Si O O Hf O O O O O O O O Hf Hf O Hf O O Hf O O O O O O O O O Hf Hf Hf Hf Hf Hf Hf O Hf O O O O O Hf Hf Hf Hf O O O Hf O O O Hf O O O Hf O O O O O Hf Hf O O O O Hf O Hf O O Hg Hg O O O Zr O O O Zr Hg O Zr O Hg O O O Zr O", "tags": "00101001100001000111111100000101000011100011011011010110011001000110111021122122111211212121211222121211122111121121221122221122221212211212122111111111111111111111", "positions_angstrom": [[4.132, 8.754, 5.867], [2.688, 8.373, 5.165], [10.456, 10.328, 10.749], [7.721, 10.191, 6.228], [4.985, 0.419, 12.692], [3.812, 10.216, 6.474], [1.936, 1.716, 5.985], [4.33, 2.777, 10.348], [3.119, 9.01, 12.898], [5.612, 3.394, 6.578], [0.353, 2.418, 8.075], [10.269, 0.332, 6.581], [8.254, 7.881, 8.402], [9.277, 2.86, 10.251], [8.756, 3.938, 7.837], [3.432, 5.638, 8.285], [9.342, 2.672, 8.668], [1.874, 2.682, 10.299], [0.236, 8.744, 10.855], [6.836, 2.104, 10.342], [3.292, 6.539, 11.443], [6.043, 4.61, 10.726], [8.401, 1.876, 12.611], [1.126, 6.523, 9.683], [0.407, 1.832, 6.536], [3.043, 1.366, 8.254], [9.001, 9.326, 8.385], [4.945, 4.82, 6.155], [0.233, 7.231, 5.486], [0.892, 0.329, 9.5], [9.237, 6.753, 5.925], [3.445, 7.526, 10.093], [8.638, 3.799, 6.21], [2.546, 6.866, 8.91], [3.883, 5.871, 6.73], [1.753, 7.31, 6.012], [0.624, 7.19, 11.082], [5.07, 4.22, 14.974], [3.051, 0.396, 10.924], [9.83, 2.774, 5.709], [2.514, 5.866, 5.835], [5.71, 3.415, 8.183], [3.08, 5.048, 10.835], [3.046, 3.459, 11.118], [7.04, 8.724, 6.009], [5.804, 4.502, 13.513], [0.437, 0.61, 12.057], [8.46, 1.379, 8.19], [5.769, 3.251, 9.856], [8.874, 0.291, 10.583], [4.424, 7.41, 6.755], [8.279, 7.234, 11.503], [5.634, 8.903, 5.204], [5.922, 5.381, 12.179], [8.294, 1.774, 11.014], [9.16, 6.843, 7.548], [8.917, 5.226, 5.497], [2.256, 1.205, 9.726], [7.947, 7.382, 9.889], [3.354, 1.25, 6.686], [6.888, 8.104, 7.53], [9.752, 6.554, 11.635], [7.098, 3.296, 5.913], [4.581, 2.198, 6.174], [8.854, 0.055, 7.34], [3.018, 3.246, 12.676], [5.981, 4.939, 16.132], [1.863, 7.658, 7.632], [7.285, 6.218, 12.245], [4.702, 6.498, 12.212], [3.399, 0.085, 12.538], [8.114, 7.74, 5.262], [9.221, 1.598, 23.781], [6.798, 1.607, 18.576], [5.358, 5.138, 19.659], [6.412, 1.596, 23.831], [9.222, 5.1, 23.778], [8.009, 6.649, 18.225], [1.482, 3.347, 22.019], [3.977, 8.597, 23.782], [5.524, 7.032, 17.994], [0.104, 5.315, 19.493], [1.679, 8.741, 18.238], [0.016, 10.345, 23.408], [5.58, 3.154, 18.14], [4.255, 3.349, 19.717], [3.972, 1.603, 23.777], [1.732, 2.005, 16.336], [7.849, 1.598, 22.308], [5.367, 8.586, 19.934], [4.013, 6.846, 21.822], [0.13, 1.606, 19.912], [9.227, 8.599, 23.782], [2.881, 3.4, 18.262], [2.623, 6.894, 18.198], [3.969, 5.1, 23.782], [6.411, 5.096, 23.832], [4.006, 3.354, 21.822], [6.578, 5.027, 17.994], [5.266, 6.847, 23.408], [6.812, 8.566, 18.362], [2.6, 5.098, 22.306], [9.428, 3.389, 19.662], [9.256, 6.78, 19.75], [4.185, 6.879, 19.624], [6.732, 3.348, 22.018], [0.018, 6.847, 23.403], [2.887, 1.59, 20.125], [5.418, 1.557, 20.056], [8.11, 1.612, 20.174], [0.268, 3.253, 18.102], [9.258, 3.346, 21.824], [1.681, 5.022, 18.238], [1.663, 1.654, 18.306], [7.848, 5.098, 22.308], [4.272, 10.332, 19.696], [9.261, 10.346, 21.824], [1.162, 5.098, 23.829], [8.162, 5.043, 20.262], [9.546, 10.413, 19.673], [1.161, 1.596, 23.835], [6.418, 8.599, 23.833], [6.735, 10.346, 22.016], [5.261, 3.348, 23.406], [8.175, 8.634, 12.288], [2.598, 0.884, 13.711], [6.737, 6.849, 22.021], [5.269, 10.346, 23.406], [1.485, 10.348, 22.02], [4.011, 10.344, 21.825], [8.063, 8.626, 20.088], [9.261, 6.849, 21.822], [0.96, 5.123, 16.46], [2.604, 8.598, 22.308], [2.598, 1.598, 22.308], [2.908, 10.358, 18.158], [2.892, 5.123, 20.186], [1.488, 6.849, 22.014], [0.042, 8.421, 19.408], [0.012, 3.346, 23.408], [5.741, 10.352, 18.146], [7.853, 8.598, 22.309], [1.168, 8.596, 23.831], [2.831, 8.639, 20.137], [6.493, 9.682, 12.456], [8.5, 6.775, 15.675], [0.546, 3.026, 14.216], [4.79, 2.62, 15.146], [9.352, 1.541, 15.786], [2.783, 2.715, 14.639], [0.344, 10.49, 18.007], [3.515, 4.686, 14.999], [8.037, 8.656, 16.417], [10.244, 3.561, 16.013], [1.93, 8.802, 14.532], [8.063, 3.376, 18.177], [9.604, 10.07, 16.3], [0.914, 8.635, 16.344], [5.412, 9.819, 9.539], [10.025, 9.967, 14.406], [8.847, 4.822, 15.488], [8.269, 0.045, 18.128], [10.053, 1.35, 13.667], [1.848, 6.909, 12.132]]}, "structure_after_r2SCAN": {"cell_angstrom": [10.5, 10.5, 29.0], "elements": "Si O Si O O O O O O Si O O Si O O O Si O O O Si O O O Si O O O O O Si O Si Si Si Si Si Si O O O O O Si Si O O O Si O O Si O Si Si O O Si O Si O O O O Si O O O O O Si O O Hf O O O O O O O O Hf Hf O Hf O O Hf O O O O O O O O O Hf Hf Hf Hf Hf Hf Hf O Hf O O O O O Hf Hf Hf Hf O O O Hf O O O Hf O O O Hf O O O O O Hf Hf O O O O Hf O Hf O O Hg Hg O O O Zr O O O Zr Hg O Zr O Hg O O O Zr O", "tags": "00101001100001000111111100000101000011100011011011010110011001000110111021122122111211212121211222121211122111121121221122221122221212211212122111111111111111111111", "positions_angstrom": [[4.132, 8.754, 5.867], [2.688, 8.373, 5.165], [10.498, 10.313, 10.75], [7.721, 10.191, 6.228], [5.25, 0.244, 12.041], [3.812, 10.216, 6.474], [1.936, 1.716, 5.985], [4.381, 2.772, 10.385], [3.401, 8.928, 12.7], [5.612, 3.394, 6.578], [0.353, 2.418, 8.075], [10.269, 0.332, 6.581], [8.254, 7.881, 8.402], [9.28, 2.839, 10.253], [8.756, 3.938, 7.837], [3.432, 5.638, 8.285], [9.342, 2.672, 8.668], [1.911, 2.666, 10.308], [0.291, 8.728, 10.894], [6.85, 2.058, 10.301], [3.372, 6.552, 11.403], [6.125, 4.615, 10.637], [8.397, 1.84, 12.601], [1.153, 6.509, 9.688], [0.407, 1.832, 6.536], [3.043, 1.366, 8.254], [9.001, 9.326, 8.385], [4.945, 4.82, 6.155], [0.233, 7.231, 5.486], [0.866, 0.304, 9.446], [9.237, 6.753, 5.925], [3.481, 7.547, 10.061], [8.638, 3.799, 6.21], [2.546, 6.866, 8.91], [3.883, 5.871, 6.73], [1.753, 7.31, 6.012], [0.688, 7.171, 11.092], [5.387, 4.068, 14.916], [3.115, 0.302, 10.723], [9.83, 2.774, 5.709], [2.514, 5.866, 5.835], [5.71, 3.415, 8.183], [3.136, 5.069, 10.771], [3.08, 3.488, 11.092], [7.04, 8.724, 6.009], [5.849, 4.402, 13.37], [0.561, 0.682, 11.961], [8.46, 1.379, 8.19], [5.801, 3.246, 9.829], [8.896, 0.246, 10.615], [4.424, 7.41, 6.755], [8.394, 7.148, 11.505], [5.634, 8.903, 5.204], [5.995, 5.349, 12.101], [8.313, 1.745, 11.01], [9.16, 6.843, 7.548], [8.917, 5.226, 5.497], [2.203, 1.205, 9.669], [7.986, 7.427, 9.925], [3.354, 1.25, 6.686], [6.888, 8.104, 7.53], [9.846, 6.443, 11.593], [7.098, 3.296, 5.913], [4.581, 2.198, 6.174], [8.854, 0.055, 7.34], [3.05, 3.378, 12.661], [6.41, 4.776, 15.939], [1.863, 7.658, 7.632], [7.365, 6.159, 12.215], [4.79, 6.473, 12.153], [3.63, -0.027, 12.283], [8.114, 7.74, 5.262], [9.59, 1.447, 23.454], [7.183, 1.423, 18.244], [5.733, 5.003, 19.427], [6.781, 1.444, 23.505], [9.59, 4.949, 23.452], [8.47, 6.566, 17.871], [1.851, 3.196, 21.693], [4.346, 8.445, 23.456], [5.948, 6.842, 17.727], [0.5, 5.139, 19.199], [2.058, 8.563, 17.973], [0.385, 10.194, 23.081], [6.088, 3.062, 17.913], [4.653, 3.2, 19.405], [4.341, 1.452, 23.45], [2.141, 1.582, 16.081], [8.218, 1.446, 21.982], [5.75, 8.439, 19.608], [4.382, 6.695, 21.496], [0.519, 1.442, 19.656], [9.596, 8.447, 23.455], [3.303, 3.209, 17.913], [2.998, 6.725, 17.859], [4.338, 4.949, 23.456], [6.78, 4.945, 23.506], [4.376, 3.202, 21.496], [7.034, 4.947, 17.844], [5.635, 6.696, 23.081], [7.205, 8.425, 18.083], [2.969, 4.947, 21.98], [9.853, 3.232, 19.36], [9.672, 6.623, 19.442], [4.55, 6.722, 19.32], [7.101, 3.196, 21.692], [0.388, 6.696, 23.077], [3.282, 1.433, 19.811], [5.807, 1.386, 19.712], [8.493, 1.513, 19.807], [0.73, 3.06, 17.832], [9.627, 3.195, 21.498], [2.078, 4.837, 17.914], [2.051, 1.452, 18.088], [8.218, 4.946, 21.981], [4.662, 10.172, 19.385], [9.63, 10.194, 21.497], [1.531, 4.946, 23.503], [8.488, 4.879, 19.864], [9.927, 10.238, 19.41], [1.53, 1.445, 23.509], [6.787, 8.447, 23.507], [7.104, 10.195, 21.689], [5.63, 3.196, 23.079], [8.417, 8.478, 12.431], [3.063, 0.875, 13.458], [7.106, 6.697, 21.695], [5.638, 10.194, 23.08], [1.854, 10.196, 21.693], [4.38, 10.193, 21.498], [8.448, 8.462, 19.784], [9.63, 6.697, 21.495], [1.062, 5.012, 16.252], [2.973, 8.447, 21.981], [2.967, 1.446, 21.982], [3.29, 10.163, 17.864], [3.256, 4.956, 19.831], [1.857, 6.698, 21.687], [0.434, 8.249, 19.144], [0.381, 3.195, 23.082], [6.126, 10.207, 17.815], [8.222, 8.446, 21.982], [1.537, 8.444, 23.504], [3.207, 8.466, 19.811], [6.771, 9.542, 12.395], [8.706, 6.708, 15.287], [0.749, 2.881, 14.24], [5.093, 2.456, 14.961], [9.513, 1.406, 15.651], [2.957, 2.6, 14.553], [0.718, 10.311, 17.768], [3.81, 4.45, 15.215], [8.328, 8.564, 16.068], [10.225, 3.547, 15.95], [2.23, 8.691, 14.348], [8.645, 3.316, 17.693], [9.927, 9.906, 16.097], [1.198, 8.473, 16.082], [5.32, 10.275, 9.586], [10.337, 9.936, 14.191], [9.051, 4.774, 15.007], [8.642, -0.178, 17.869], [10.119, 1.336, 13.613], [1.934, 6.903, 12.125]]}, "run_times": ["melt and quench of 2 cells with the learned potential PET-MAD, 64 runs (164 atoms): 2,432 to 6,068 s each on 4 vCPUs (AMD EPYC, Intel Xeon).", "r²SCAN relaxation, 117 runs (164 atoms): 139 to 2,108 s each on 16 vCPUs (AMD EPYC, Intel Xeon).", "HSE06 single point, 2 runs (164 atoms): 415 to 482 s each on 16 vCPUs (AMD EPYC)."]}